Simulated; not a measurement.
{"formula": "BaY3F11", "space_group": "P-1", "property": "orbital make-up of the electronic states", "method": {"name": "r²SCAN, with Löwdin's projections of the states", "program": "our DFT code", "known_error": "In our tests on 61 crystals, our DFT code and VASP agreed within 0.05 eV on a centre and 1 point on a share nine times in ten, but another choice of orbitals often changes a share by 10 to 60% of itself, and typically moves a centre by 0.1 eV, or by 0.3 for an early metal's d and 0.7 for a metal's p."}, "notes": ["Our DFT code projects the states on free atoms' orbitals, made orthogonal by Löwdin's method, and our own script averages over energy, so counts and shares are approximate.", "A shell's centre is the mean energy of the middle 80% of its filled states, over all its element's atoms, and its marks are the means around their 10% and 90% points. Its count includes its share of the bonds, so a formally empty shell has one too.", "What a shell has below the lowest energy that is counted, as in the 2s bands of N, O and F, is left out, so its count can be short.", "Energies are from the valence-band top, and states are counted down to −12 eV, or −17 for Ba 5p. A shell may have gaps between its marks, so its centre is a mean and needn't be a level. Weight in a distant band can pull a mark far out, and the centre too.", "The shares of the highest filled and the lowest empty state are means over any states that are degenerate with them. Those within 0.3 eV can differ, since a flatter band nearby can outweigh that state.", "The rest of the states lies in shells that aren't named, such as most elements' outer s, or in no orbital, as between the atoms. Most metals' empty p shells aren't projected on, so their neighbours' counts and shares take in part of that weight.", "The empty d shell of Ba is projected on for the shares, and not for the counts.", "The d shells of Ba and Y are wide enough to take in part of the neighbours' states, so their weight in the filled states can be too high.", "These states are calculated without spin–orbit coupling, which would split Ba 5p.", "The remaining notes are on the crystal's structure and ground state.", "The gap of a halide in r²SCAN is typically 25 to 35% too narrow, by our tests."], "values": {"filled_shells": {"Ba 5p": {"electrons_per_atom": 5.9, "centre_eV": -8.32, "lower_mark_eV": -8.4, "upper_mark_eV": -6.4}, "Y 4d": {"electrons_per_atom": 0.9, "centre_eV": -2.45, "lower_mark_eV": -3.2, "upper_mark_eV": -1.3}, "F 2p": {"electrons_per_atom": 5.6, "centre_eV": -1.59, "lower_mark_eV": -2.9, "upper_mark_eV": -0.5}}, "shares_within_0.3_eV_of_the_valence_band_top_percent": {"F 2p": 98, "Y 4d": 1, "the rest": 1}, "shares_within_0.3_eV_of_the_conduction_band_bottom_percent": {"Y 4d": 84, "F 2p": 7, "Ba 5d": 3, "the rest": 7}, "shares_of_the_highest_filled_state_percent": {"F 2p": 99, "the rest": 1}, "shares_of_the_lowest_empty_state_percent": {"Y 4d": 58, "F 2p": 3, "the rest": 39}}, "structure": {"cell": {"a": 7.677, "b": 8.075, "c": 8.125, "alpha": 80.97, "beta": 64.31, "gamma": 63.5}, "sites": [["Ba", "2i", 0.1884, 0.2525, 0.3407], ["Y", "2i", 0.2273, 0.2475, 0.7979], ["Y", "2i", 0.2702, 0.7682, 0.7079], ["Y", "2i", 0.3117, 0.7439, 0.1514], ["F", "2i", 0.0517, 0.6219, 0.3026], ["F", "2i", 0.0637, 0.0354, 0.2435], ["F", "2i", 0.0697, 0.7931, 0.0206], ["F", "2i", 0.1287, 0.5569, 0.792], ["F", "2i", 0.2267, 0.7151, 0.4657], ["F", "2i", 0.2696, 0.0414, 0.6142], ["F", "2i", 0.3236, 0.316, 0.9948], ["F", "2i", 0.3515, 0.916, 0.8903], ["F", "2i", 0.3972, 0.3121, 0.5042], ["F", "2i", 0.4264, 0.8957, 0.2651], ["F", "2i", 0.4878, 0.5654, 0.8441]], "relaxed_in": "r²SCAN", "starting_structure": "a calculated one from the Materials Project"}, "ground_state": {"method": "r²SCAN", "program": "our DFT code", "energy_above_hull_meV_per_atom": 48, "magnetic_order": "none"}, "notes_on_the_results": {"notes": ["The highest energy at which Ba 5p holds most of the states is −8.18 eV, and the next band begins 4.65 eV above that."]}, "run_times": {"this_property": ["Our DFT code, r²SCAN single point with density of states, 2 runs (30 atoms, 4×4×4 k-mesh, 576-point k-mesh for the density of states): 98 s to 2.4 min each on 16 vCPUs (AMD EPYC).", "Of these, the runs added for the analysis of the shells (methods run: r²SCAN) used 39 vCPU-minutes.", "Of these, the runs added for the analysis of the band edges (methods run: r²SCAN) used 26 vCPU-minutes.", "A calculation may also rest on runs that weren't added for it."]}}